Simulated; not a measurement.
{"formula": "Pd5Au5Zn2", "space_group": "C2/m", "property": "plasma frequency and Fermi velocity", "method": {"name": "r²SCAN", "program": "The DFT code and BoltzTraP2 26.3.1", "known_error": "In our tests on 28 metals, its plasma frequencies missed the measured ones by 13% in the median and were mostly too high, most of all in the magnets Fe and FeSn, at 1.7 and 2.6 times the measured."}, "notes": ["BoltzTraP2 interpolated the bands from 6282 irreducible k-points. The sums over the Fermi surface are at 300 K, without spin–orbit coupling. The plasma frequency is Drude's, unscreened. All electrons are taken to have one mean free path λ, which isn't calculated. Correlations that make electrons heavier are left out."], "values": {"plasma_frequency_eV": 5.77, "rms_fermi_velocity_1e5_m_per_s": 8.17, "resistivity_times_mean_free_path_1e-16_ohm_m2": 12.6, "lowest_plasma_frequency_eV": 5.58, "highest_plasma_frequency_eV": 6.04, "resistivity_times_mean_free_path_along_best_axis_1e-16_ohm_m2": 11.4, "resistivity_times_mean_free_path_along_worst_axis_1e-16_ohm_m2": 13.4}, "structure": {"cell": {"a": 12.237, "b": 4.043, "c": 8.638, "beta": 118.09}, "sites": [["Pd", "2a", 0, 0, 0], ["Pd", "4i", 0.082, 0, 0.7436], ["Pd", "4i", 0.2513, 0, 0.2705], ["Au", "2d", 0, 0.5, 0.5], ["Au", "4i", 0.3331, 0, 0.0006], ["Au", "4i", 0.4088, 0, 0.7381], ["Zn", "4i", 0.1601, 0, 0.5022]], "relaxed_in": "r²SCAN", "starting_structure": "a calculated one from the Alexandria database"}, "ground_state": {"method": "r²SCAN", "program": "dft", "energy_above_hull_meV_per_atom": 38, "magnetic_order": "none"}, "notes_on_the_results": {"notes": ["The plasma frequency is 6.04 eV at 2° from a, 5.68 at 2° from the normal to the ab plane and 5.58 along b, with a root mean square of 5.77. On their own k-mesh, these sums have 0.30 states per eV and atom at the Fermi level.", "The resistivity times λ is 11.4 × 10⁻¹⁶ Ω m² at 9° from a, 13.3 along b and 13.4 at 9° from the normal to the ab plane, with a harmonic mean of 12.6."]}, "run_times": {"this_property": ["r²SCAN single point with band energies, 17 runs (12 atoms, 240 k-points): from 19 s (bands at 745 k-points) to 92 s (bands at 897 k-points) on 16 vCPUs, summing to 12 min.", "BoltzTraP2, band interpolation and Boltzmann transport, 4 runs (12 atoms, 6 bands): from 12 s (124 irreducible k-points) to 43 s (2,235 irreducible k-points) on 4 vCPUs (AMD EPYC), summing to 90 s.", "BoltzTraP2, band interpolation and Boltzmann transport (12 atoms, 6 bands, 6,282 irreducible k-points): 2.7 min on 32 vCPUs (AMD EPYC).", "Together these used 4.7 vCPU-hours."]}}